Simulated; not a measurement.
{"material": "Sn(100) on Y₂SiO₅(001) (X2 oxyorthosilicate structure)", "family": "metal films on oxides and halides", "design": {"metal": "Sn(100)", "substrate": "Y2SiO5(001)"}, "interface": "Sn(100) on Y₂SiO₅(001) (X2 oxyorthosilicate structure)", "metal_structure": "β-tin", "model": "A clean film on a clean face, at 0 K. It is strained to a common cell with at least six of its atoms to a layer, and never to a smaller one or a multiple of that, even where the two lattices match, so it usually meets the face at many different sites. The work of adhesion is the work to part them, or twice the metal's surface energy if that is less. The contact angle follows from it by the Young–Dupré equation.", "method": "r²SCAN+rVV10 with PAW at 450 eV, in the DFT code. The learned potential PET-MAD searched for the face's reconstruction and the film's placing, and DFT relaxed the lowest that it found, with the ceramic's lower half held and the film's outer layers rigid. There is no dipole correction. Each material's crystal and surface energy, and an insulator's band edges, were calculated once beforehand, and aren't among this design's timed runs.", "check_against_measurements": {"summary": "The work of adhesion was compared with published wetting, mostly read at second hand (Harding 1970, Ogino 1973, Li 1992, Gladkikh 2015, and others). Nearly all is of liquid drops, whose works were divided by 0.78, the median ratio of the liquids' measured tensions to the calculated surface energies. On 46 pairs, changes were 0.73 J/m² off, against 0.84 for predicting none, but changes of substrate alone were no better than predicting none, and Fe, Co and Ni on silica came out about 1 J/m² too low. So the least change is supported only for a change of metal. A single contact angle, fitted to all pairs, does better, at 0.60. Pairs that reacted in the laboratory were left out, though some are allowed here, such as Ti on MgO. The angle was not scored, and the height and the barrier are unchecked. Three pairs that were found later, on Y₂O₃ and BaTiO₃, were missed by 0.4 to 0.6 J/m², and leave those figures nearly as they are. Only 16 of the listed crystals were compared, so the rest are unchecked, as are films of Sb, Bi and compounds.", "properties": {"work of adhesion": {"bar": "missed, with an error in a change of 0.73 J/m² where at most 0.45 was allowed, and 73% of signs right where 80% were needed", "least_change_taken_as_resolved": "0.8 J/m²"}}, "failed": {"a work of adhesion's change between two substrates": "an error in a change of 0.68 J/m², against a bar of 0.45 and 0.60 for predicting no change"}}, "caution": "Some of these results are doubtful; see the notes after them.", "work_of_adhesion_J_per_m2": 0.65, "work_to_part_J_per_m2": 0.65, "work_to_part_before_sides_relax_J_per_m2": 0.97, "work_to_part_by_PET_MAD_J_per_m2": 0.4, "given_back_as_sides_relax_J_per_m2": {"film": 0.17, "ceramic": 0.16}, "contact_angle_degrees": 85, "metal_surface_energy_J_per_m2": 0.59, "ceramic_surface_energy_mean_of_both_faces_J_per_m2": 1.57, "first_layer_above_highest_ceramic_atom_angstrom": 2.4, "first_layer_to_nearest_ceramic_atom": {"Sn–Y": {"least_angstrom": 3.26, "mean_angstrom": 3.68, "film_atoms": 10, "film_atoms_near_the_least": 6, "near_means_within_angstrom": 0.35}, "Sn–O": {"least_angstrom": 2.09, "mean_angstrom": 3.29, "film_atoms": 10, "film_atoms_near_the_least": 2, "near_means_within_angstrom": 0.35}, "Sn–Si": {"least_angstrom": 3.58, "mean_angstrom": 4.54, "film_atoms": 10, "film_atoms_near_the_least": 2, "near_means_within_angstrom": 0.35}}, "in_the_top_angstrom_of_a_cell_of_the_bare_face": "4 O and 1 Y", "area_angstrom2": 96.4, "film_principal_strains": [0.0544, -0.0123], "angle_as_laid_between_film_shortest_in_plane_bond_and_face_shortest_repeat_degrees": 13.4, "k_mesh": [4, 2, 1], "electron_barrier_with_HSE06_edges_eV": 3.26, "ceramic_HSE06_gap_on_its_mesh_eV": 6.59, "barrier_range_over_the_middle_atoms_eV": 0.76, "barrier_definition": "The bulk's HSE06 conduction edge, lined up on the electrostatic potential at the slab's middle atoms, less the slab's r²SCAN+rVV10 Fermi level. The range is the span of those atoms' line-ups. That span is between single sites of a thin, relaxed slab, and isn't the mean's error. In 173 test designs the innermost atoms alone moved the mean by at most about 0.25 eV.", "bulk_HSE06_and_r2SCAN_edges_seconds_on_16_CPUs": 223, "crystals": ["Y₂SiO₅ is indexed in C2/c, with a = 14.403 Å, b = 6.693 Å, c = 10.373 Å, β = 122.2°, as DFT relaxed it. It started from the Crystallography Open Database's entry 1542007, which PET-MAD relaxed first."], "structure_relaxed_by_PET_MAD": {"cell_angstrom": [[-2.82, 6.069, 0.0], [-13.061, -6.069, 0.0], [0.0, 0.0, 29.935]], "elements": ["Y", "Y", "O", "O", "O", "O", "O", "O", "Y", "Y", "O", "O", "O", "O", "Si", "Si", "Si", "Si", "O", "O", "O", "O", "Y", "Y", "O", "O", "O", "O", "O", "O", "Y", "Y", "Y", "Y", "O", "O", "O", "O", "O", "O", "Y", "Y", "O", "O", "O", "O", "Si", "Si", "Si", "Si", "O", "O", "O", "O", "Y", "Y", "O", "O", "O", "O", "O", "O", "Y", "Y", "Sn", "Sn", "Sn", "Sn", "Sn", "Sn", "Sn", "Sn", "Sn", "Sn", "Sn", "Sn", "Sn", "Sn", "Sn", "Sn", "Sn", "Sn", "Sn", "Sn", "Sn", "Sn", "Sn", "Sn", "Sn", "Sn", "Sn", "Sn", "Sn", "Sn", "Sn", "Sn", "Sn", "Sn", "Sn", "Sn", "Sn", "Sn", "Sn", "Sn"], "positions_angstrom": [[-6.701, -1.059, 5.669], [-14.642, -1.059, 5.669], [-1.006, -0.247, 5.5], [-8.947, -0.247, 5.5], [-8.597, 3.099, 5.752], [-13.717, -2.97, 5.752], [-5.97, 0.931, 6.25], [-11.09, -5.138, 6.25], [-2.025, 1.644, 6.514], [-9.966, 1.644, 6.514], [-5.805, 4.149, 6.462], [-10.925, -1.92, 6.462], [-3.113, 3.674, 6.711], [-8.233, -2.395, 6.711], [-4.363, 4.751, 6.63], [-9.483, -1.318, 6.63], [-5.326, 0.547, 7.696], [-13.267, 0.547, 7.696], [-5.717, -1.07, 7.769], [-13.658, -1.07, 7.769], [-3.75, 0.838, 7.824], [-11.691, 0.838, 7.824], [-7.203, 3.062, 7.683], [-12.323, -3.008, 7.683], [-1.32, -0.473, 8.027], [-9.261, -0.473, 8.027], [-1.316, 2.332, 8.432], [-9.256, 2.332, 8.432], [-6.22, 1.272, 8.832], [-11.341, -4.798, 8.832], [-2.437, 4.365, 9.018], [-7.558, -1.705, 9.018], [-2.356, 0.802, 9.64], [-10.268, 0.812, 9.636], [-6.589, 3.813, 9.732], [-11.672, -2.252, 9.696], [-3.442, 2.799, 10.264], [-8.57, -3.244, 10.362], [-3.47, 5.608, 10.679], [-8.499, -0.292, 10.509], [-5.547, 2.099, 10.995], [-10.648, -3.978, 10.939], [-6.153, -1.803, 10.905], [-14.063, -1.798, 10.875], [-4.223, 0.123, 10.886], [-12.106, 0.096, 10.931], [-4.562, -1.497, 10.919], [-12.477, -1.519, 10.894], [-0.396, 0.376, 12.054], [-8.319, 0.343, 11.994], [-1.703, 1.368, 12.077], [-9.629, 1.354, 12.063], [-6.92, 0.996, 12.276], [-12.046, -5.027, 12.213], [-2.678, 3.402, 12.205], [-7.708, -2.688, 12.273], [-6.618, 4.134, 12.288], [-11.674, -2.044, 12.228], [-4.2, 2.061, 12.871], [-9.323, -4.094, 13.031], [-3.604, 5.33, 13.235], [-8.835, -0.854, 13.008], [-3.34, 0.115, 13.086], [-11.074, -0.101, 13.064], [-5.204, -0.162, 15.887], [-3.225, 2.281, 15.812], [-7.346, -2.771, 15.92], [-12.954, 2.181, 14.935], [-13.178, -0.768, 15.604], [-7.8, 1.403, 15.806], [-5.8, 3.857, 15.922], [-9.829, -0.951, 16.035], [-13.11, -3.722, 15.578], [-13.388, -6.701, 15.416], [-6.546, 2.934, 18.644], [-1.624, -0.613, 18.562], [-8.549, 0.518, 18.642], [-10.657, -2.005, 18.68], [-12.666, -4.331, 18.469], [-4.348, 0.812, 18.601], [-15.358, -2.846, 18.594], [-6.429, -1.658, 18.579], [-11.3, 1.884, 18.51], [-13.31, -0.414, 18.477], [-4.996, 0.037, 21.501], [-2.948, 2.465, 21.501], [-7.044, -2.391, 21.501], [-11.912, 1.251, 21.501], [-13.96, -1.177, 21.501], [-7.942, 1.251, 21.501], [-5.894, 3.678, 21.501], [-9.99, -1.177, 21.501], [-12.038, -3.605, 21.501], [-14.086, -6.033, 21.501], [-6.406, 3.072, 24.435], [-1.537, -0.57, 24.435], [-8.454, 0.644, 24.435], [-10.502, -1.784, 24.435], [-12.55, -4.212, 24.435], [-4.484, 0.644, 24.435], [-15.497, -2.998, 24.435], [-6.532, -1.784, 24.435], [-11.4, 1.858, 24.435], [-13.449, -0.57, 24.435]]}, "structure_relaxed_by_DFT": {"cell_angstrom": [[-2.82, 6.069, 0.0], [-13.061, -6.069, 0.0], [0.0, 0.0, 29.935]], "elements": ["Y", "Y", "O", "O", "O", "O", "O", "O", "Y", "Y", "O", "O", "O", "O", "Si", "Si", "Si", "Si", "O", "O", "O", "O", "Y", "Y", "O", "O", "O", "O", "O", "O", "Y", "Y", "Y", "Y", "O", "O", "O", "O", "O", "O", "Y", "Y", "O", "O", "O", "O", "Si", "Si", "Si", "Si", "O", "O", "O", "O", "Y", "Y", "O", "O", "O", "O", "O", "O", "Y", "Y", "Sn", "Sn", "Sn", "Sn", "Sn", "Sn", "Sn", "Sn", "Sn", "Sn", "Sn", "Sn", "Sn", "Sn", "Sn", "Sn", "Sn", "Sn", "Sn", "Sn", "Sn", "Sn", "Sn", "Sn", "Sn", "Sn", "Sn", "Sn", "Sn", "Sn", "Sn", "Sn", "Sn", "Sn", "Sn", "Sn", "Sn", "Sn", "Sn", "Sn"], "positions_angstrom": [[-6.701, -1.059, 5.669], [-14.642, -1.059, 5.669], [-1.006, -0.247, 5.5], [-8.947, -0.247, 5.5], [-8.597, 3.099, 5.752], [-13.717, -2.97, 5.752], [-5.97, 0.931, 6.25], [-11.09, -5.138, 6.25], [-2.025, 1.644, 6.514], [-9.966, 1.644, 6.514], [-5.805, 4.149, 6.462], [-10.925, -1.92, 6.462], [-3.113, 3.674, 6.711], [-8.233, -2.395, 6.711], [-4.363, 4.751, 6.63], [-9.483, -1.318, 6.63], [-5.326, 0.547, 7.696], [-13.267, 0.547, 7.696], [-5.717, -1.07, 7.769], [-13.658, -1.07, 7.769], [-3.75, 0.838, 7.824], [-11.691, 0.838, 7.824], [-7.203, 3.062, 7.683], [-12.323, -3.008, 7.683], [-1.32, -0.473, 8.027], [-9.261, -0.473, 8.027], [-1.316, 2.332, 8.432], [-9.256, 2.332, 8.432], [-6.22, 1.272, 8.832], [-11.341, -4.798, 8.832], [-2.437, 4.365, 9.018], [-7.558, -1.705, 9.018], [-2.356, 0.803, 9.642], [-10.272, 0.81, 9.633], [-6.584, 3.806, 9.731], [-11.661, -2.251, 9.682], [-3.451, 2.799, 10.246], [-8.562, -3.252, 10.342], [-3.453, 5.594, 10.671], [-8.496, -0.298, 10.493], [-5.54, 2.09, 10.989], [-10.637, -3.98, 10.917], [-6.146, -1.805, 10.893], [-14.052, -1.816, 10.857], [-4.214, 0.12, 10.873], [-12.114, 0.092, 10.909], [-4.555, -1.497, 10.916], [-12.469, -1.523, 10.882], [-0.392, 0.378, 12.043], [-8.316, 0.328, 11.983], [-1.686, 1.388, 12.012], [-9.625, 1.342, 12.046], [-6.916, 0.985, 12.266], [-12.028, -5.043, 12.207], [-2.685, 3.419, 12.177], [-7.7, -2.699, 12.252], [-6.617, 4.136, 12.293], [-11.662, -2.045, 12.216], [-4.172, 2.048, 12.85], [-9.328, -4.102, 12.983], [-3.638, 5.343, 13.222], [-8.828, -0.881, 12.981], [-3.292, 0.1, 13.08], [-11.072, -0.104, 13.06], [-5.361, -0.23, 15.797], [-3.364, 2.189, 15.771], [-7.52, -2.882, 15.972], [-13.164, 2.171, 14.795], [-13.157, -0.797, 15.532], [-7.87, 1.464, 15.697], [-5.87, 3.858, 15.78], [-9.808, -0.931, 15.954], [-13.324, -3.75, 15.464], [-13.398, -6.753, 15.466], [-6.555, 2.964, 18.546], [-1.676, -0.669, 18.502], [-8.569, 0.569, 18.555], [-10.651, -1.981, 18.588], [-12.719, -4.304, 18.35], [-4.378, 0.802, 18.498], [-15.43, -2.836, 18.505], [-6.43, -1.596, 18.54], [-11.306, 1.962, 18.536], [-13.314, -0.393, 18.387], [-4.995, 0.051, 21.45], [-2.947, 2.479, 21.45], [-7.043, -2.376, 21.45], [-11.912, 1.265, 21.45], [-13.96, -1.163, 21.45], [-7.941, 1.265, 21.45], [-5.893, 3.693, 21.45], [-9.989, -1.163, 21.45], [-12.038, -3.59, 21.45], [-14.086, -6.018, 21.45], [-6.405, 3.086, 24.383], [-1.536, -0.556, 24.383], [-8.453, 0.658, 24.383], [-10.501, -1.77, 24.383], [-12.55, -4.197, 24.383], [-4.483, 0.658, 24.383], [-15.496, -2.983, 24.383], [-6.531, -1.77, 24.383], [-11.4, 1.872, 24.383], [-13.448, -0.556, 24.383]]}, "notes_on_the_results": {"warnings": ["The first layer's atoms have moved sideways against one another by 0.8 Å in rms, so that layer has turned or rearranged under the rest of the film, and the results are for that structure. In PET-MAD this placing takes 0.40 J/m² to part, against a median of 0.51 for all 16.", "The first layer has been pulled out of shape. For 1 of its 10 Sn, the nearest atom of the film's other layers is 4.18 Å away, against 3.04 Å as it was laid. Parting the film just behind that layer wasn't calculated.", "Relaxed from where they part, the two sides would give 0.73 J/m². The work to part is less, since a side lies lower when it's relaxed as it was first made."]}, "run_times": ["search of a film's placings with PET-MAD (104 atoms): 114 s on 16 vCPUs (AMD EPYC).", "r²SCAN+rVV10 relaxation of a slab, 5 runs (40 to 104 atoms): 54 to 504 s each on 16 vCPUs (AMD EPYC).", "r²SCAN+rVV10 levels of a slab (104 atoms): 71 s on 16 vCPUs (AMD EPYC)."]}